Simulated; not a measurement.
{"formula": "Co9Ge4B2", "space_group": "I-42m", "property": "magnetic moments under pressure", "method": {"name": "r²SCAN, from cells of slightly less and more volume with the shape and atoms relaxed, at 0 K", "program": "dft", "known_error": "In our tests of r²SCAN on three strongly magnetic metals, the net moment's fall with pressure was within 12% of the measured one in two of them, but three times too small in YFe₂, and in 29 crystals whose d ln m/d ln V was 1 or more, another meta-GGA found no magnetic order in half, and typically differed by a factor of two in the rest."}, "notes": ["The remaining notes are on the crystal's structure and ground state.", "r²SCAN puts the magnetic metals Cr, Fe and Co too low in energy beside many of their compounds, so one that has been made can seem unstable, most of all where that element is among its competing phases.", "r²SCAN can give a metal moments that are too large, or that the real one lacks, and can choose the wrong order."], "structure": {"cell": {"a": 8.666, "c": 4.269}, "sites": [["Co", "2a", 0, 0, 0], ["Co", "16j", 0.0756, 0.3006, 0.2422], ["Ge", "8i", 0.1539, 0.1539, 0.7013], ["B", "4c", 0, 0.5, 0]], "relaxed_in": "r²SCAN", "starting_structure": "a calculated one, made by putting other elements into a structure from the Materials Project or the Crystallography Open Database and relaxing it with the learned potential PET-OMat"}, "values": {"log_moment_slope_with_log_volume": 1.65, "hydrostatic_bulk_modulus_GPa": 203}, "ground_state": {"method": "r²SCAN", "program": "dft", "energy_above_hull_meV_per_atom": 25, "magnetic_order": "ferromagnetic"}, "notes_on_the_results": {"notes": ["With 2% less and more volume (steps of 0.02 in ln V), and the shape and atoms relaxed, in the same magnetic order, the pressure changes by +4.29 and −3.84 GPa, which is a bulk modulus of 203 GPa. Each 1% of volume changes a by 0.31% and c by 0.38%.", "The integral of the spin density's size, which is 0.59 μB per atom, changes by −3.02% when squeezed and by +3.59% when stretched, so d ln m/d ln V is 1.65. The net moment changes by −0.174 and +0.226 μB per formula unit."]}, "run_times": {"this_property": ["r²SCAN relaxation in a fixed cell, 5 runs (15 atoms, 648 k-points, spin-polarised): from 40 s (1 step) to 1.8 min (3 steps) on 16 vCPUs (AMD EPYC), summing to 6.8 min."]}}